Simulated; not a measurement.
{"formula": "Rb3MgHg2F9", "space_group": "P-3m1", "property": "Bader charges", "method": {"name": "r²SCAN, with Bader's analysis of the density", "program": "our DFT code", "known_error": "In our tests on over 100 crystals, our DFT code's and VASP's mean charges of an element differed by 0.01 e in the median, and by about 0.3 e at most, in perchlorates, where our DFT code's match a calculation with all the electrons."}, "notes": ["Sites are numbered by element in the order of the structure's list, and are given only where an element's atoms differ by 0.05 e or more.", "A Bader charge is not an oxidation state: in a salt it's usually smaller, and in an alloy it also counts how the atoms share the space.", "Our own script averages the atoms' charges, and gives any maximum of the density on a bond between two like atoms of a non-metal or metalloid to those atoms.", "The values leave out spin–orbit coupling.", "The remaining notes are on the crystal's structure and ground state.", "The gap of a halide in r²SCAN is typically 25 to 35% too narrow, by our tests.", "With spin–orbit coupling a gap in r²SCAN is usually too narrow, so it needn't be nearer the real one than the gap without."], "values": {"mean_charges_e": {"Rb": 0.91, "Mg": 1.79, "Hg": 1.32, "F": -0.8}, "charges_of_unlike_sites_e": {"F1": -0.75, "F2": -0.82}, "mean_basin_volumes_Å3": {"Rb": 24.9, "Mg": 4.5, "Hg": 17.2, "F": 15.0}}, "structure": {"cell": {"a": 6.16, "c": 7.574}, "sites": [["Rb", "1a", 0, 0, 0], ["Rb", "2d", "1/3", "2/3", 0.3269], ["Mg", "1b", 0, 0, 0.5], ["Hg", "2d", "1/3", "2/3", 0.8121], ["F", "3e", 0.5, 0, 0], ["F", "6i", 0.1528, 0.8472, 0.6508]], "relaxed_in": "r²SCAN", "starting_structure": "a calculated one from the Alexandria database"}, "ground_state": {"method": "r²SCAN", "program": "our DFT code", "energy_above_hull_meV_per_atom": 4, "magnetic_order": "none"}, "run_times": {"this_property": ["Our DFT code, r²SCAN single point with Bader charges (15 atoms, 144 k-points): 28 s on 4 vCPUs (Intel Xeon)."]}}